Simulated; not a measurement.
{"formula": "TlAcUO6", "space_group": "P-31c", "property": "band gap", "method": {"name": "HSE06, without phonons or spin–orbit coupling, but for the values that name the coupling", "program": "dft", "known_error": "In our three tests on gaps that end in an empty f level, HSE06 without spin–orbit coupling lay 0 to 1.1 eV above the measured optical gap."}, "notes": ["The change that spin–orbit coupling makes to the gap is from HSE06 made self-consistent with it."], "structure": {"cell": {"a": 5.692, "c": 10.792}, "sites": [["Tl", "2c", "1/3", "2/3", 0.25], ["Ac", "2b", 0, 0, 0], ["U", "2d", "2/3", "1/3", 0.25], ["O", "12i", 0.024, 0.3686, 0.6404]], "relaxed_in": "r²SCAN", "starting_structure": "a calculated one from the Alexandria database"}, "values": {"band_gap_eV": 3.55, "gap_type": "indirect", "valence_top_at": "M", "conduction_bottom_at": "Γ", "least_direct_gap_eV": 3.59, "least_direct_gap_at": "Γ", "band_gap_with_spin_orbit_eV": 3.34, "gap_type_with_spin_orbit": "indirect, but nearly direct", "least_direct_gap_with_spin_orbit_eV": 3.37}, "ground_state": {"method": "r²SCAN", "program": "dft", "energy_above_hull_meV_per_atom": 54, "band_gap_eV": 2.27, "band_gap_with_spin_orbit_eV": 1.92, "magnetic_order": "none"}, "run_times": {"this_property": ["HSE06 single point with band energies (18 atoms, 48 k-points, bands at 2 k-points): 2.0 min on 32 vCPUs (Intel Xeon).", "HSE06 single point with band energies (18 atoms, 18 k-points, bands at 1 k-point): 65 s on 16 vCPUs (Intel Xeon).", "HSE06+SOC single point with band energies (18 atoms, 18 k-points, bands at 1 k-point): 9.2 min on 32 vCPUs (Intel Xeon).", "Together these used 6.2 vCPU-hours."]}}